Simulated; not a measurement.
{"formula": "Ba2RhO4", "space_group": "I4/mmm", "property": "orbital make-up of the electronic states", "method": {"name": "r²SCAN, with Löwdin's projections of the states", "program": "our DFT code", "known_error": "In our tests on 61 crystals, our DFT code and VASP agreed within 0.05 eV on a centre and 1 point on a share nine times in ten, but another choice of orbitals often changes a share by 10 to 60% of itself, and typically moves a centre by 0.1 eV, or by 0.3 for an early metal's d and 0.7 for a metal's p."}, "notes": ["Our DFT code projects the states on free atoms' orbitals, made orthogonal by Löwdin's method, and our own script averages over energy, so counts and shares are approximate.", "A shell's centre is the mean energy of the middle 80% of its filled states, over all its element's atoms, and its marks are the means around their 10% and 90% points. Its count includes its share of the bonds, so a formally empty shell has one too.", "What a shell has below the lowest energy that is counted, as in the 2s bands of N, O and F, is left out, so its count can be short.", "Energies are from the Fermi level, and states are counted down to −12 eV, or −17 for Ba 5p. A shell may have gaps between its marks, so its centre is a mean and needn't be a level. Weight in a distant band can pull a mark far out, and the centre too.", "Densities of states are of both spins, and are converged to about 5%, except beside narrow peaks and in dips. Those at the Fermi level are averaged over about 0.1 eV, so beside a steep edge they take in its tail.", "The rest of the states lies in shells that aren't named, such as most elements' outer s, or in no orbital, as between the atoms. Most metals' empty p shells aren't projected on, so their neighbours' counts and shares take in part of that weight.", "The empty d shell of Ba is projected on for the shares, and not for the counts.", "The d shell of Ba is wide enough to take in part of the neighbours' states, so its weight at the Fermi level can be too high.", "These states are calculated without spin–orbit coupling, which would split Ba 5p.", "The remaining notes are on the crystal's structure and ground state.", "Without a U, r²SCAN can turn an insulating oxide or halide with moments into a metal.", "r²SCAN can give a metal moments that are too large, or that the real one lacks, and can choose the wrong order."], "caution": "The crystal's structure or ground state is in some doubt; see the notes after the results.", "values": {"filled_shells": {"Ba 5p": {"electrons_per_atom": 5.9, "centre_eV": -11.44, "lower_mark_eV": -11.9, "upper_mark_eV": -10.1}, "Rh 4d": {"electrons_per_atom": 7.0, "centre_eV": -3.55, "lower_mark_eV": -6.3, "upper_mark_eV": -0.4}, "O 2p": {"electrons_per_atom": 5.1, "centre_eV": -2.86, "lower_mark_eV": -5.8, "upper_mark_eV": -0.9}}, "states_at_the_fermi_level_per_eV_per_atom": 0.4, "mean_states_per_eV_per_atom_in_ranges_from_the_fermi_level": {"−1.5 to 0 eV": 0.59, "−0.3 to 0 eV": 0.47, "0 to 0.3 eV": 0.37, "0 to 1.5 eV": 0.19}, "shares_at_the_fermi_level_percent": {"Rh 4d": 53, "O 2p": 40, "Ba 5d": 4, "the rest": 3}, "states_at_the_fermi_level_per_eV_per_atom_of_its_element": {"Ba 5d": 0.057, "Rh 4d": 1.47, "O 2p": 0.27}}, "structure": {"cell": {"a": 4.005, "c": 13.319}, "sites": [["Ba", "4e", 0, 0, 0.3556], ["Rh", "2a", 0, 0, 0], ["O", "4c", 0, 0.5, 0], ["O", "4e", 0, 0, 0.1538]], "relaxed_in": "r²SCAN", "starting_structure": "a calculated one, made by putting other elements into a structure from the Materials Project or the Crystallography Open Database and relaxing it with the learned potential PET-OMat"}, "ground_state": {"method": "r²SCAN", "program": "our DFT code", "energy_above_hull_meV_per_atom": 10, "magnetic_order": "ferromagnetic", "kind_of_order_is_decided_in_this_method": false}, "notes_on_the_results": {"notes": ["Within 1.5 eV of the Fermi level the density of states, per eV and atom and averaged over about 0.1 eV, is highest (1.23) at the lower end of that range. Within 1.5 eV of the Fermi level it is lowest (0.083) at +1.30 eV.", "The remaining notes are on the crystal's structure and ground state.", "The magnetic order is undecided, since the lowest states are too close to rank with confidence.", "The ground state leaves out spin–orbit coupling, which is strong on Rh, and can change or remove the moments, and with them the order and any gap."]}, "run_times": {"this_property": ["Our DFT code, r²SCAN single point with density of states, 2 runs (7 atoms, 9×9×9 k-mesh, 17×17×17 k-mesh for the density of states, spin-polarised): 21 to 28 s each on 16 vCPUs (AMD EPYC).", "Of these, the runs added for the analysis of the shells (methods run: r²SCAN) used 5.6 vCPU-minutes.", "Of these, the runs added for the analysis of the Fermi level (methods run: r²SCAN) used 7.5 vCPU-minutes.", "A calculation may also rest on runs that weren't added for it."]}}